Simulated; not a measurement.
{"formula": "SrAl2O4", "space_group": "P2_1", "property": "point defect", "of": {"defect": "interstitial Al"}, "method": {"name": "r²SCAN supercell at one k-point, searched from several starting structures in PBEsol, corrected for its size, and set against HSE06's band edges", "program": "VASP 6.6.1, with our DFT code for the band edges and the permittivity, and pydefect 0.10.1 for the correction", "known_error": "This sort of defect wasn't checked systematically, but donors' levels deeper than 0.1 eV were 0.4 eV from measured ones on average, and anion vacancies' 0.6 eV; formation energies were 0.5 eV off for Schottky and Frenkel pairs, nearly all in halides, and a like calculation of neutral oxygen vacancies was 0.8 eV off."}, "notes": ["Charges from +3 to +1 were calculated, in a supercell of 56 atoms whose images lie 9.6 Å apart. There, at one mean-value k-point, away from Γ, VASP relaxed eight defect structures with PBEsol, and then, with r²SCAN, the best at each charge that the defect held. A relaxation stops, often at its first step in the second functional, once it is predicted to gain under 4 meV more in the first or 8 meV in the second, and that gain is counted. One that runs out of steps may have up to 50 meV left. The size correction (after Kumagai and Oba) uses a static permittivity of 7.1 to 10.6 by axis.", "The remaining notes are on the crystal's structure and ground state.", "The gap in r²SCAN is typically 20 to 30% too narrow, by our tests."], "caution": "Some of these results are doubtful; see the notes after them.", "structure": {"cell": {"a": 5.164, "b": 8.808, "c": 8.445, "beta": 93.5}, "sites": [["Sr", "2a", 0.199, 0, 0.0303], ["Sr", "2a", 0.2516, 0.9929, 0.4898], ["Al", "2a", 0.2, 0.323, 0.32], ["Al", "2a", 0.2222, 0.3247, 0.7082], ["Al", "2a", 0.2713, 0.6547, 0.2], ["Al", "2a", 0.2883, 0.662, 0.8099], ["O", "2a", 0.0623, 0.1985, 0.8287], ["O", "2a", 0.0979, 0.8276, 0.7941], ["O", "2a", 0.1016, 0.5093, 0.7322], ["O", "2a", 0.1181, 0.275, 0.5131], ["O", "2a", 0.3439, 0.5027, 0.3282], ["O", "2a", 0.3541, 0.6064, 0.0082], ["O", "2a", 0.4083, 0.1769, 0.2687], ["O", "2a", 0.4369, 0.8218, 0.2639]], "relaxed_in": "r²SCAN", "starting_structure": "a measured one from the Crystallography Open Database"}, "values": {"host_band_gap_eV": 5.95, "stable_charges": [3, 1], "further_charges_may_be_stable": true, "transition_levels": [{"charges": "+3/+1", "above_valence_band_eV": 3.96, "below_conduction_band_eV": 1.99}], "formation_energy_with_fermi_level_at_valence_band_top_eV": {"+3": -9.28, "+2": -5.3, "+1": -1.35}, "formation_energy_with_fermi_level_in_mid_gap_eV": -0.35, "growth_for_these_energies": {"favours_the_defect": "most", "chemical_potentials_from_elements_at_0_K_eV": {"Al": -0.09}, "in_equilibrium_with": ["solid Sr₂Al₆O₁₁ from the Materials Project", "solid SrAl₄ from the Materials Project"]}, "opposite_growth": {"chemical_potentials_from_elements_at_0_K_eV": {"Al": -6.87}, "in_equilibrium_with": ["O₂ gas at 1000 K and 1 bar", "solid Sr₃Al₄O₉ (structure by analogy)"], "adds_to_formation_energy_eV": 6.77}, "capture_of_a_carrier": {"charge_before": 1, "captures": "hole", "zero_phonon_line_eV": 3.95, "relaxation_energy_eV": 1.26, "mean_phonon_energy_meV": 68, "huang_rhys_factor": 18.7, "classical_barrier_to_nonradiative_capture_eV": 1.43, "emission_peak_if_radiative_eV": 2.68, "emission_width_at_300_K_eV": 0.74}}, "ground_state": {"method": "r²SCAN", "program": "our DFT code", "energy_above_hull_meV_per_atom": 0, "magnetic_order": "none"}, "notes_on_the_results": {"notes": ["Aligned by the mean electrostatic potential, HSE06's valence-band top lies 0.81 eV below r²SCAN's, and its conduction-band bottom 0.21 eV above r²SCAN's, whose gap is 4.92 eV with the supercell's settings. Unless it is said below, a deep level stays put while those edges move, so its depth changes by that edge's shift.", "The level (+3/+1) takes more than one electron at once, but there the charge +2 lies 0.02 eV higher, so near that a negative U isn't shown.", "At a charge of +3, it has 5 O at 1.84 to 2.02 Å, and 2 O atoms have moved 0.7 to 0.8 Å towards it. At a charge of +1, it has 3 O at 1.90 to 1.92 Å.", "From its element at 0 K, whatever else that would form, it costs 0.09 eV less.", "At a charge of +1 the defect can capture a hole from the valence-band top, which frees 3.95 eV. The atoms then move, by 2.1 amu^½ Å in mass-weighted distance, and give 1.26 eV to phonons, so the emission peaks at 2.68 eV. Of that relaxation, 0.48 eV is the correction for the cell's size, mostly for the ions' polarisation beyond it. The motion and its forces are only those within the cell. By the forces that set off that motion, the phonons' mean energy is 68 meV, and so the Huang–Rhys factor is 19. That makes the band 0.69 eV wide at half its height in the cold, and 0.74 eV at 300 K. The two states' parabolas cross 1.4 eV up, which is the classical barrier to capture without light. Any error in HSE06's gap passes into these energies. This capture is at the level (+2/+1), 3.95 eV above the valence-band top and 2.00 eV below the conduction-band bottom. That isn't among the levels above, since the state at a charge of +2 misses being stable by 0.02 eV where it comes nearest. In that state, with one unpaired electron and 42% of the atoms' spin on one Al, it has 3 O at 1.81 Å. Stiff modes rule the phonons' mean energy, so the Huang–Rhys factor is a lower bound. The hole is taken from its band's edge, though by this method it first traps itself in this crystal, by 1.03 eV, which would lower the zero-phonon line by as much. In our tests in GaN, this method's emission peaks were 0.15 to 0.9 eV too low.", "No run was made at a negative charge, since the search stops where PBEsol shows no level of the defect's own for more electrons, so such a state isn't ruled out. No search was made for a distortion that traps its electron on the host's atoms, and one so light is taken to stay free.", "No charge more negative than +1 was calculated. The defect may rearrange again to take more carriers, so which of those are stable isn't known.", "These numbers aren't settled, and are only for information. With the Fermi level at the valence-band top, the formation energy came out at 4.52 eV at a charge of 0. Counted from the valence-band top, the runs put the level (+1/0) at 5.87 eV.", "O₂ is taken as no richer than at 1000 K and 1 bar, and all else is at 0 K. With the Fermi level less than 3.09 eV above the valence-band top its energy is below zero, so it would form until it had pushed the Fermi level back.", "The size correction reaches 2.8 eV, so the energy at a charge of +3 is less sure. Each charge's spin was chosen in PBEsol, at a k-point that splits degenerate levels, so a higher one may be the true one. Only its likeliest places were calculated, so a lower one may have been missed. Only the nearest neighbours are listed, so longer bonds may be left out. HSE06 often makes so wide a gap too narrow, by a few tenths of an eV or, in the widest, by over 2 eV, so levels may lie further from one edge or both than is given, and one just inside the true gap may be missed. The edges' error also passes into the formation energies of charged states, and of those with a shallow or localised carrier."]}, "run_times": {"this_property": ["Our DFT code, r²SCAN single point (28 atoms, 24 k-points): 19 s on 4 vCPUs (AMD EPYC).", "Our DFT code, HSE06 single point with band energies (28 atoms, 16 k-points, bands at 1 k-point): 72 s on 16 vCPUs (AMD EPYC).", "Our DFT code, r²SCAN single point with band energies (28 atoms, 54 k-points, bands at 4 k-points): 8 s on 16 vCPUs (AMD EPYC).", "Our DFT code, r²SCAN DFPT Γ-point phonons, permittivity and Born charges with their ground state (28 atoms, 24 k-points, further k-points of its own for the field's response): 69 s on 16 vCPUs (AMD EPYC).", "pydefect, finite-size charge corrections, 13 runs: 2 to 3 s each on 4 vCPUs (AMD EPYC), summing to 32 s.", "Its runs, timed or not, include those on the perfect crystal, and any on an element, but not those behind its hull of competing phases."]}}